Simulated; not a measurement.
{"formula": "La2Ni3IrP4", "space_group": "P-4m2", "property": "relaxed structure and formation energy", "method": {"name": "r²SCAN", "program": "dft", "known_error": "On magnetic metals in our tests, it missed measured formation enthalpies by 0.08 eV per atom and volumes by 2% on average. Its competing phases and elements may have used any of our builds. Put on one zero, their energies agreed within 0.13 meV per atom in nine of ten, but about one magnetic run in fifty ended in another state."}, "notes": ["A learned potential took the relaxation's first steps, and DFT finished it. No distortion of lower symmetry was looked for, except any that an order of spins or orbitals brings, so the crystal may be unstable against one.", "The values with spin–orbit coupling rest on a further run, with no atom moved and the spins started along c. All the others leave it out.", "The hull is built from a list of measured and predicted phases of these elements, in the same method. Most of those were relaxed by a learned potential and then loosely by DFT, which in a few left the potential's cell as it was.", "In our tests the cohesive energies of 22 transition metals missed by 0.4 eV per atom on average, and a compound carries its elements' errors in proportion.", "The states at the Fermi level are averaged over about 0.1 eV.", "A label such as Ni1 counts that element's sites, in the structure's order.", "Our list of phases has no other structure of this formula, so none was compared.", "r²SCAN can give a metal moments that are too large, or that the real one lacks, and can choose the wrong order."], "caution": "Some of these results are doubtful; see the notes after them.", "structure": {"cell": {"a": 4.1, "c": 9.435}, "sites": [["La", "2g", 0, 0.5, 0.2592], ["Ni", "1a", 0, 0, 0], ["Ni", "2g", 0, 0.5, 0.6085], ["Ir", "1b", 0.5, 0.5, 0], ["P", "1c", 0.5, 0.5, 0.5], ["P", "1d", 0, 0, 0.5], ["P", "2g", 0, 0.5, 0.8635]], "relaxed_in": "r²SCAN", "before_relaxation": {"source": "a calculated one from the Alexandria database", "space_group": "P-4m2", "cell": {"a": 4.112, "c": 9.447}, "sites": [["La", "2g", 0, 0.5, 0.2591], ["Ni", "1a", 0, 0, 0], ["Ni", "2g", 0, 0.5, 0.6112], ["Ir", "1b", 0.5, 0.5, 0], ["P", "1c", 0.5, 0.5, 0.5], ["P", "1d", 0, 0, 0.5], ["P", "2g", 0, 0.5, 0.8654]]}}, "values": {"formation_energy_eV_per_atom": -1.048, "energy_above_hull_meV_per_atom": 64, "cohesive_energy_eV_per_atom": 5.3, "band_gap_eV": 0.0, "states_at_fermi_level_per_eV_per_atom": 0.29, "unenhanced_sommerfeld_coefficient_mJ_per_K2_per_mol_of_atoms": 0.69, "density_g_per_cm3": 8.06, "volume_Å3_per_atom": 15.86, "magnetic_order": "ferromagnetic", "kind_of_order_is_decided_in_this_method": false, "net_moment_μB_per_formula_unit": 1.26, "formation_energy_with_spin_orbit_eV_per_atom": -1.045, "band_gap_with_spin_orbit_eV": 0.0, "states_at_fermi_level_with_spin_orbit_per_eV_per_atom": 0.32, "dimensions_of_bonding": 3, "is_polar": false, "nearest_neighbours_Å": {"Ni–P": 2.29, "Ir–P": 2.42, "La–P": 3.06}, "neighbours": {"La": "8 P (4 at 3.06 and 4 at 3.12 Å), 7 Ni (4 at 3.16, 2 at 3.19 and 1 at 3.29 Å) and 2 Ir at 3.19 Å [1 more P at 3.73 Å]", "Ni1": "4 P at 2.42 Å, 4 Ir at 2.90 Å and 4 La at 3.19 Å [NiP₄ tetrahedron, angles 106 to 116°]", "Ni2": "5 P (4 at 2.29 and 1 at 2.41 Å) and 5 La (4 at 3.16 and 1 at 3.29 Å) [distorted NiP₅ square pyramid]", "Ir": "4 P at 2.42 Å, 4 Ni at 2.90 Å and 4 La at 3.19 Å [IrP₄ tetrahedron, angles 106 to 116°]", "P1 and P2": "4 Ni at 2.29 Å and 4 La at 3.06 Å", "P3": "3 Ni (1 at 2.41 and 2 at 2.42 Å), 2 Ir at 2.42 Å and 4 La at 3.12 Å"}, "shortest_distances_of_other_pairs_Å": {"Ni–Ni": 3.55}, "lowest_mixture_of_other_formulas": [{"formula": "LaNi5P3", "space_group": "Cmcm", "share_of_atoms": 0.54, "formation_energy_eV_per_atom": -0.864, "structure_is_from": "the Materials Project"}, {"formula": "LaP", "space_group": "Fm-3m", "share_of_atoms": 0.2, "formation_energy_eV_per_atom": -1.823, "structure_is_from": "the Materials Project"}, {"formula": "LaIr2P2", "space_group": "C2", "share_of_atoms": 0.2, "formation_energy_eV_per_atom": -1.153, "structure_is_from": "our own calculations"}, {"formula": "IrP2", "space_group": "P2_1/c", "share_of_atoms": 0.06, "formation_energy_eV_per_atom": -0.829, "structure_is_from": "the Materials Project"}], "energy_above_that_mixture_meV_per_atom": 64}, "notes_on_the_results": {"notes": ["Through its 8 P, La shares faces with 4 La and 5 Ni, edges with 4 La, 2 Ni and 2 Ir, and corners with 4 La, 8 Ni and 4 Ir. Through its 4 P, Ni1 shares edges with 4 La and 4 Ir, and corners with 8 La and 8 Ni (Ni–P–Ni 116 to 122°). Through its 5 P, Ni2 shares faces with 5 La, edges with 4 Ni, and corners with 4 La, 6 Ni (Ni–P–Ni 122 to 127°) and 2 Ir. Through its 4 P, Ir shares edges with 4 La and 4 Ni, and corners with 8 La, 4 Ni and 4 Ir (Ir–P–Ir 116°).", "The formation energy is relative to double hcp La, ferromagnetic fcc Ni, fcc Ir and black P (measured enthalpies usually start from red P or else from white P, which lies higher).", "The magnetic order is undecided, since the lowest states are too close to rank with confidence.", "Its electrons could fill whole bands, but these overlap the next by at least 1.13 eV."]}, "run_times": {"relaxation_and_ground_state": ["The learned potential PET-OMat, first guess at the structure, which DFT may not use (10 atoms): 7 s on 4 vCPUs (AMD EPYC).", "r²SCAN single point, 11 runs: from 12 s (10 atoms, 196 k-points, light settings) to 53 s (20 atoms, 98 k-points, spin-polarised, light settings) on 4 vCPUs (AMD EPYC), summing to 4.6 min.", "r²SCAN single point, 9 runs (spin-polarised): from 22 s (10 atoms, 576 k-points) to 2.5 min (40 atoms, 144 k-points) on 16 vCPUs (AMD EPYC), summing to 6.8 min.", "r²SCAN relaxation, 3 runs: from 13 s (10 atoms, 256 k-points, 5 steps) to 2.9 min (40 atoms, 60 k-points, spin-polarised, 5 steps) on 16 vCPUs (AMD EPYC), summing to 3.4 min.", "r²SCAN single point with band energies (10 atoms, 576 k-points, bands at 148 k-points, spin-polarised): 29 s on 16 vCPUs (AMD EPYC).", "r²SCAN single point with density of states (10 atoms, 147 k-points, 1,176-point k-mesh for the density of states, spin-polarised): 20 s on 16 vCPUs (AMD EPYC).", "r²SCAN+SOC single point with density of states (10 atoms, 147 k-points, 1,176-point k-mesh for the density of states): 55 s on 16 vCPUs (AMD EPYC).", "Together these used 3.5 vCPU-hours."]}}